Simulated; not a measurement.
{"subject": "A step of wet etching: the Si–H bond of Si–H on the dimer of a nine-atom cage cut from Si(100) and capped with H, attacked in water by water, helped by NH₃, with 3 further water molecules", "context": "The cluster is a free molecule that stands for one site of silicon, with no lattice to hold it. The etchant is met in ammonia and the SC-1 clean. Clusters and etchants are crossed systematically, so this needn't be a workable etch, and one step's rate isn't a film's etch rate.", "cluster_smiles": "[SiH2]1[SiH]2[SiH2][SiH]3[SiH2][SiH]1[SiH2][Si:1]3([H:2])[SiH2]2", "etchant_smiles": "[OH2:3].N", "numbered_atoms": "1 is the centre, 2 leaves it, and 3 or an atom like it attacks. Protons on N, O, S and halogens are free to move, so the names are of the starting forms.", "total_charge": 0, "method": {"search": "A learned potential (OrbMol-v2), with a correction for the solvent that we fitted to DFT, searched at random for the complexes, intermediates and saddles, with protons passing directly or by way of the other molecules. It kept only paths on which the named etchant breaks the named bond, though a water may bind the centre too, and which leave the cluster's other bonds whole. So an attack by another of the molecules, on another bond or on a capping group may be faster. Most of that search ran on a quicker network that we taught to copy the potential, which then refined the lowest. All structures are closed shells, so no path by way of radicals, or of the solid's own electrons and holes, was searched.", "structures_and_vibrations": "B3LYP-D4 in PySCF, in a C-PCM continuum of water with SMD's radii (but at least 2 Å for metals), then converged the lowest candidates, followed each saddle downhill to both its ends by relaxations in short steps, and gave the vibrations, by differences of its forces. Its basis is def2-SVP on H to F, and def2-TZVP on heavier atoms without the main groups' f functions, with diffuse functions on N, chalcogens and halogens. Every structure, vibration and energy here is from DFT or beyond. ", "energies": "Final energies are single points by PySCF, in the def2-TZVPD basis with density fitting, in SMD's continuum of water at 25 °C, with SMD18's radii for Br and I and at least 2 Å for each metal. Elements past Kr have def2's scalar-relativistic core potentials, and there is no other relativity, no spin–orbit coupling and no counterpoise correction. The second continuum is C-PCM, with 1.2 times the van der Waals radii (1.32 Å for H, and at least 2.4 Å for metals) and no surface tensions. The values in a vacuum are on the same structures. There most ions with two or more negative charges don't bind their last electrons, which only the basis holds in. CCSD(T) is a composite estimate of its basis limit in a vacuum, with ωB97M-V's solvation energy added: Hartree–Fock in quadruple zeta, MP2's correlation extrapolated from triple and quadruple zeta (both by PySCF), and Psi4's DLPNO-CCSD(T) less its local MP2 in triple zeta, with its normal cut-offs, but for a tight one on pairs and looser ones on triples. The bases are jun-cc-pV(n+d)Z for H, B to F and Al to Cl, cc-pwCVnZ for the d block, and aug-cc-pwCVnZ less its highest diffuse shell for the heavier p block, with core potentials from Cu on. The d block's outer cores and the heavier p block's d shells are correlated, and other cores are frozen. On 14 small reactions of ours, the local approximation was 0.014 eV (0.6% of their mean size) from canonical CCSD(T) on average, and at most 0.04 eV (3%), and bound every complex a little too weakly.", "charges_and_bond_orders": "Charges, Wiberg's bond orders (both in intrinsic atomic orbitals) and frontier levels are ωB97M-V's in SMD. Atoms are numbered by their lines in that point's own structure, and angles are in degrees.", "free_energies": "A free energy adds to each method's energy the zero-point and thermal terms of a rigid rotor and harmonic oscillator, with Grimme's free-rotor entropy for soft modes, at 1 mol/L. Each state is the lowest arrangement that was found for it, with no symmetry number or entropy of conformers, so values are for one bond. Changes of conformer and of hydrogen bonds, the moves of protons away from an intermediate's centre or within the reactants' and products' complexes, and a metal's uptake of water are all taken to be fast.", "barriers_and_rates": "The barrier is the largest rise in free energy along the path, from the separate reactants, their complex, or any intermediate that is reached before that rise's top. B3LYP-D4, with estimated thermal terms, judges which minima off the path are so reached. But where such a minimum seemed deep enough to raise the barrier, and its way in lay within about 30 kJ/mol of that top, ωB97M-V at 25 °C settles it for all methods. Every method's barrier is along the path that is lowest by ωB97M-V, which needn't be its own lowest. Rates are Eyring's, with no tunnelling or recrossing. The continuum is that of pure water at 25 °C at every temperature, which is a rough stand-in for a hot or concentrated bath, and its own entropy is counted in the energy. Bringing molecules together costs a gas's entropy here, so a barrier from the separate reactants probably grows too fast with temperature, by roughly 15 kJ/mol in 100 K, and these rates give no reliable activation energy."}, "known_errors": "These calculations missed their check against measurements, in every method. On 31 measured rates of molecules in water, ωB97M-V's barriers are 13 kJ/mol (17%) off on average, which is over a hundredfold in rate. It orders 49 of 53 clearly different pairs of molecules' rates rightly, but its differences are about as far off as the measured ones are large. Against 19 etch rates of Si, Ge and their compounds, each taken as one site's barrier, it's 27 kJ/mol (30%) off, and orders only 16 of 21 clear pairs rightly, so it doesn't predict selectivities. Its 22 activation energies are 30 kJ/mol (51%) too low on average. No molecule tested an oxidation, fluoride's attack on Si, or any bond of Si or Ge but Si–O, and nothing tested HfO₂, ZrO₂, a low-k film or any III–V compound but AlN. For Si–Si and Si–H bonds, ωB97M-V's barriers are 4 kJ/mol (5%) off on average against five etch rates of silicon, in baths with no oxidant. Water's own path also runs in such a bath, so a barrier above water's doesn't mean that this etchant slows the step. In our own tests, three new searches in place of the one, with an earlier and less thorough way of following them up, moved 102 barriers by 4 kJ/mol (6%) on average, 13 of them by over 10, and by at most 26. Converging and vibrating the structures again in a triple-zeta basis on every atom moved 21 smaller cases' barriers by 1.2 kJ/mol (1.4%) on average, and by at most 4. The forces leave out the grid's response. Adding it, on a finer grid, moved 34 structures' free energies by 0.3 kJ/mol on average (0.4% of a typical barrier), and by at most 3.", "separate_reactants": {"about": "The zero of every level is the cluster alone at 1 mol/L, and the etchant together with its waters at 1 mol/L, each in the continuum.", "cluster": {"centre": "Si8", "centre's_charge": 0.04, "centre's_neighbours": [{"atoms": "Si8–H21", "group": "H, which leaves", "length_ang": 1.489, "bond_order": 0.96, "charge": -0.08}, {"atoms": "Si8–Si4", "group": "SiH(Si)(Si)", "length_ang": 2.376, "bond_order": 0.98, "charge": 0.05, "angle_from_the_leaving_atom": 114}, {"atoms": "Si8–Si7", "group": "SiH₂(Si)", "length_ang": 2.353, "bond_order": 0.99, "charge": 0.24, "angle_from_the_leaving_atom": 114}, {"atoms": "Si8–Si9", "group": "SiH₂(Si)", "length_ang": 2.353, "bond_order": 0.99, "charge": 0.24, "angle_from_the_leaving_atom": 114}], "highest_filled_eV": -8.945, "lowest_empty_eV": 0.28}, "etchant_with_its_waters": {"molecules": "NH₃ + 4 H₂O", "highest_filled_eV": -10.638, "imaginary_modes_counted_as_real_per_cm": ["34i"]}}, "mechanism": "associative: the centre takes a new group, and the bond breaks afterwards", "lowest_path_found": [{"point": "the reactants' complex", "molecules": "Si₉H₁₄ + NH₃ + 4 H₂O", "free_energy_at_25_C_kJ_per_mol": {"ωB97M-V": 29.5, "PBE0-D3(BJ)": 29.0, "r²SCAN-D4": 29.8, "LC-ωPBE-D3(BJ)": 28.6, "ωB97M-V in C-PCM": 36.3}, "energy_without_thermal_terms_by_ωB97M-V_kJ_per_mol": -27.3, "centre": "Si8", "centre's_charge": 0.04, "centre's_neighbours": [{"atoms": "Si8–H9", "group": "H, which leaves", "length_ang": 1.488, "bond_order": 0.96, "charge": -0.08}, {"atoms": "Si8–Si4", "group": "SiH(Si)(Si)", "length_ang": 2.375, "bond_order": 0.98, "charge": 0.05, "angle_from_the_leaving_atom": 114}, {"atoms": "Si8–Si7", "group": "SiH₂(Si)", "length_ang": 2.353, "bond_order": 0.99, "charge": 0.24, "angle_from_the_leaving_atom": 113}, {"atoms": "Si8–Si10", "group": "SiH₂(Si)", "length_ang": 2.352, "bond_order": 0.99, "charge": 0.24, "angle_from_the_leaving_atom": 114}]}, {"point": "saddle 1", "what": "Between the two ends of its descents, Si8–O13 forms and H35 moves from O13 to N12.", "unstable_mode_per_cm": "133i", "that_mode_mostly_changes": ["Si8–O13"], "free_energy_at_25_C_kJ_per_mol": {"ωB97M-V": 78.0, "PBE0-D3(BJ)": 73.0, "r²SCAN-D4": 70.6, "LC-ωPBE-D3(BJ)": 78.0, "ωB97M-V in C-PCM": 79.2}, "energy_without_thermal_terms_by_ωB97M-V_kJ_per_mol": 15.4, "centre": "Si8", "centre's_charge": 0.23, "centre's_neighbours": [{"atoms": "Si8–H9", "group": "H, which leaves", "length_ang": 1.484, "bond_order": 0.92, "charge": -0.11}, {"atoms": "Si8–Si4", "group": "SiH(Si)(Si)", "length_ang": 2.365, "bond_order": 0.96, "charge": 0.05, "angle_from_the_leaving_atom": 123}, {"atoms": "Si8–Si7", "group": "SiH₂(Si)", "length_ang": 2.434, "bond_order": 0.85, "charge": 0.11, "angle_from_the_leaving_atom": 99}, {"atoms": "Si8–Si10", "group": "SiH₂(Si)", "length_ang": 2.348, "bond_order": 0.97, "charge": 0.22, "angle_from_the_leaving_atom": 123}, {"atoms": "Si8–O13", "group": "OH", "length_ang": 2.258, "bond_order": 0.18, "charge": -0.89, "hydrogen_bonds_accepted": 2, "angle_from_the_leaving_atom": 79}], "other_changing_bonds": [{"atoms": "N12–H35", "length_ang": 1.096, "bond_order": 0.67}, {"atoms": "O13–H35", "length_ang": 1.531, "bond_order": 0.2}]}, {"point": "intermediate 1", "what": "an adduct", "molecules": "Si₉H₁₅O⁻ + NH₄⁺ + 3 H₂O", "free_energy_at_25_C_kJ_per_mol": {"ωB97M-V": 65.2, "PBE0-D3(BJ)": 61.6, "r²SCAN-D4": 60.5, "LC-ωPBE-D3(BJ)": 71.4, "ωB97M-V in C-PCM": 68.3}, "energy_without_thermal_terms_by_ωB97M-V_kJ_per_mol": 1.3, "centre": "Si8", "centre's_charge": 0.41, "centre's_neighbours": [{"atoms": "Si8–H9", "group": "H, which leaves", "length_ang": 1.497, "bond_order": 0.88, "charge": -0.15}, {"atoms": "Si8–Si4", "group": "SiH(Si)(Si)", "length_ang": 2.379, "bond_order": 0.93, "charge": 0.01, "angle_from_the_leaving_atom": 124}, {"atoms": "Si8–Si7", "group": "SiH₂(Si)", "length_ang": 2.352, "bond_order": 0.95, "charge": 0.19, "angle_from_the_leaving_atom": 127}, {"atoms": "Si8–Si10", "group": "SiH₂(Si)", "length_ang": 2.557, "bond_order": 0.71, "charge": 0.02, "angle_from_the_leaving_atom": 86}, {"atoms": "Si8–O14", "group": "OH", "length_ang": 1.885, "bond_order": 0.38, "charge": -0.88, "hydrogen_bonds_accepted": 2, "angle_from_the_leaving_atom": 90}]}, {"point": "saddle 2", "what": "Between the two ends of its descents, Si8–H9 breaks, H33 moves from N12 to O15 and H38 moves from O15 to H9.", "unstable_mode_per_cm": "772i", "that_mode_mostly_changes": ["H9–H38", "O15–H38"], "free_energy_at_25_C_kJ_per_mol": {"ωB97M-V": 108.4, "PBE0-D3(BJ)": 97.1, "r²SCAN-D4": 90.0, "LC-ωPBE-D3(BJ)": 108.5, "ωB97M-V in C-PCM": 109.5}, "energy_without_thermal_terms_by_ωB97M-V_kJ_per_mol": 58.3, "centre": "Si8", "centre's_charge": 0.56, "centre's_neighbours": [{"atoms": "Si8–H9", "group": "H, which leaves", "length_ang": 2.306, "bond_order": 0.12, "charge": -0.41}, {"atoms": "Si8–Si4", "group": "SiH(Si)(Si)", "length_ang": 2.354, "bond_order": 0.94, "charge": 0.03, "angle_from_the_leaving_atom": 70}, {"atoms": "Si8–Si7", "group": "SiH₂(Si)", "length_ang": 2.345, "bond_order": 0.94, "charge": 0.18, "angle_from_the_leaving_atom": 72}, {"atoms": "Si8–Si10", "group": "SiH₂(Si)", "length_ang": 2.385, "bond_order": 0.87, "charge": 0.14, "angle_from_the_leaving_atom": 167}, {"atoms": "Si8–O14", "group": "OH", "length_ang": 1.677, "bond_order": 0.73, "charge": -0.88, "hydrogen_bonds_accepted": 1, "angle_from_the_leaving_atom": 88}], "other_changing_bonds": [{"atoms": "H9–H38", "length_ang": 1.133, "bond_order": 0.37}, {"atoms": "O15–H38", "length_ang": 1.132, "bond_order": 0.51}]}, {"point": "the products' complex", "molecules": "Si₉H₁₃O⁻ + NH₄⁺ + H₂ + 3 H₂O", "free_energy_at_25_C_kJ_per_mol": {"ωB97M-V": -21.4, "PBE0-D3(BJ)": -23.2, "r²SCAN-D4": -34.9, "LC-ωPBE-D3(BJ)": -23.4, "ωB97M-V in C-PCM": -16.8}, "energy_without_thermal_terms_by_ωB97M-V_kJ_per_mol": -59.3, "centre": "Si8", "centre's_charge": 0.61, "centre's_neighbours": [{"atoms": "Si8–H9", "group": "H₂, which leaves", "length_ang": 3.43, "bond_order": 0, "charge": -0.01}, {"atoms": "Si8–Si4", "group": "SiH(Si)(Si)", "length_ang": 2.397, "bond_order": 0.9, "charge": -0.03}, {"atoms": "Si8–Si7", "group": "SiH₂(Si)", "length_ang": 2.371, "bond_order": 0.92, "charge": 0.15}, {"atoms": "Si8–Si10", "group": "SiH₂(Si)", "length_ang": 2.37, "bond_order": 0.92, "charge": 0.16}, {"atoms": "Si8–O15", "group": "O", "length_ang": 1.62, "bond_order": 0.9, "charge": -1.0, "hydrogen_bonds_accepted": 3}]}], "barrier": {"at_25_C_kJ_per_mol": {"ωB97M-V": 108.4, "PBE0-D3(BJ)": 97.1, "r²SCAN-D4": 90.0, "LC-ωPBE-D3(BJ)": 108.5, "ωB97M-V in C-PCM": 109.5}, "range_over_the_methods_kJ_per_mol": 19.5, "that_range_as_percent_of_ωB97M-V's_barrier": 18, "by_ωB97M-V_it_runs": "from the separate reactants to saddle 2", "its_parts_by_ωB97M-V_kJ_per_mol": {"energy_in_a_vacuum": 75.8, "the_continuum": -17.5, "zero_point_energy": -7.6, "thermal_enthalpy": -1.2, "minus_T_times_entropy": 58.9}, "the_same_rise_by_the_structures'_B3LYP-D4_kJ_per_mol": 117.8}, "rates": [{"celsius": 25, "barrier_by_ωB97M-V_kJ_per_mol": 108.4, "log10_of_the_rate_per_second_with_1_mol_per_L_of_etchant": {"ωB97M-V": -6.2, "PBE0-D3(BJ)": -4.2, "r²SCAN-D4": -3.0, "LC-ωPBE-D3(BJ)": -6.2, "ωB97M-V in C-PCM": -6.4}, "log10_of_the_dilute_rate_constant_from_the_separate_reactants_by_ωB97M-V_L_per_mol_s": -6.2}, {"celsius": 80, "barrier_by_ωB97M-V_kJ_per_mol": 119.6, "log10_of_the_rate_per_second_with_1_mol_per_L_of_etchant": {"ωB97M-V": -4.8, "PBE0-D3(BJ)": -3.2, "r²SCAN-D4": -2.1, "LC-ωPBE-D3(BJ)": -4.8, "ωB97M-V in C-PCM": -5.0}}], "another_path": {"mechanism": "associative: the centre takes a new group, and the bond breaks afterwards", "points": ["the reactants' complex", "saddle 1", "intermediate 1", {"point": "saddle 3", "what": "Between the two ends of its descents, Si8–H9 breaks.", "unstable_mode_per_cm": "176i", "that_mode_mostly_changes": ["Si8–H9"], "free_energy_at_25_C_kJ_per_mol": {"ωB97M-V": 111.4, "PBE0-D3(BJ)": 101.1, "r²SCAN-D4": 97.1, "LC-ωPBE-D3(BJ)": 110.8, "ωB97M-V in C-PCM": 118.7}, "energy_without_thermal_terms_by_ωB97M-V_kJ_per_mol": 50.2, "centre": "Si8", "centre's_charge": 0.55, "centre's_neighbours": [{"atoms": "Si8–H9", "group": "H, which leaves", "length_ang": 2.218, "bond_order": 0.17, "charge": -0.42}, {"atoms": "Si8–Si4", "group": "SiH(Si)(Si)", "length_ang": 2.352, "bond_order": 0.94, "charge": 0.03, "angle_from_the_leaving_atom": 72}, {"atoms": "Si8–Si7", "group": "SiH₂(Si)", "length_ang": 2.394, "bond_order": 0.85, "charge": 0.13, "angle_from_the_leaving_atom": 171}, {"atoms": "Si8–Si10", "group": "SiH₂(Si)", "length_ang": 2.347, "bond_order": 0.94, "charge": 0.18, "angle_from_the_leaving_atom": 77}, {"atoms": "Si8–O14", "group": "OH", "length_ang": 1.688, "bond_order": 0.71, "charge": -0.87, "hydrogen_bonds_accepted": 1, "angle_from_the_leaving_atom": 85}]}, {"point": "intermediate 2", "what": "an intermediate with the bond broken and a new group on the centre", "molecules": "Si₉H₁₄O + NH₄⁺ + H⁻ + 3 H₂O", "free_energy_at_25_C_kJ_per_mol": {"ωB97M-V": 99.3, "PBE0-D3(BJ)": 85.1, "r²SCAN-D4": 80.7, "LC-ωPBE-D3(BJ)": 96.5, "ωB97M-V in C-PCM": 106.4}, "energy_without_thermal_terms_by_ωB97M-V_kJ_per_mol": 46.8, "centre": "Si8", "centre's_charge": 0.58, "centre's_neighbours": [{"atoms": "Si8–H9", "group": "H, which leaves", "length_ang": 3.433, "bond_order": 0, "charge": -0.5}, {"atoms": "Si8–Si4", "group": "SiH(Si)(Si)", "length_ang": 2.39, "bond_order": 0.91, "charge": -0.02, "angle_from_the_leaving_atom": 88}, {"atoms": "Si8–Si7", "group": "SiH₂(Si)", "length_ang": 2.356, "bond_order": 0.96, "charge": 0.21, "angle_from_the_leaving_atom": 148}, {"atoms": "Si8–Si10", "group": "SiH₂(Si)", "length_ang": 2.364, "bond_order": 0.93, "charge": 0.17, "angle_from_the_leaving_atom": 101}, {"atoms": "Si8–O15", "group": "OH", "length_ang": 1.653, "bond_order": 0.8, "charge": -0.94, "hydrogen_bonds_accepted": 0, "angle_from_the_leaving_atom": 38}]}, {"point": "saddle 4", "what": "Between the two ends of its descents, H39 moves from O15 to H9.", "unstable_mode_per_cm": "850i", "that_mode_mostly_changes": ["H9–H39", "O15–H39"], "free_energy_at_25_C_kJ_per_mol": {"ωB97M-V": 97.8, "PBE0-D3(BJ)": 84.5, "r²SCAN-D4": 75.4, "LC-ωPBE-D3(BJ)": 96.6, "ωB97M-V in C-PCM": 108.5}, "energy_without_thermal_terms_by_ωB97M-V_kJ_per_mol": 45.4, "note": "By ωB97M-V, with the thermal terms, it lies under a neighbouring minimum, and so is no barrier from that side.", "centre": "Si8", "centre's_charge": 0.57, "centre's_neighbours": [{"atoms": "Si8–H9", "group": "H, which leaves", "length_ang": 3.376, "bond_order": 0, "charge": -0.44}, {"atoms": "Si8–Si4", "group": "SiH(Si)(Si)", "length_ang": 2.393, "bond_order": 0.91, "charge": -0.03, "angle_from_the_leaving_atom": 96}, {"atoms": "Si8–Si7", "group": "SiH₂(Si)", "length_ang": 2.359, "bond_order": 0.96, "charge": 0.2, "angle_from_the_leaving_atom": 149}, {"atoms": "Si8–Si10", "group": "SiH₂(Si)", "length_ang": 2.364, "bond_order": 0.94, "charge": 0.18, "angle_from_the_leaving_atom": 95}, {"atoms": "Si8–O15", "group": "OH", "length_ang": 1.646, "bond_order": 0.82, "charge": -0.94, "hydrogen_bonds_accepted": 1, "angle_from_the_leaving_atom": 36}], "other_changing_bonds": [{"atoms": "H9–H39", "length_ang": 1.12, "bond_order": 0.38}, {"atoms": "O15–H39", "length_ang": 1.138, "bond_order": 0.49}]}, "the products' complex"], "barrier_at_25_C_kJ_per_mol": {"ωB97M-V": 111.4, "PBE0-D3(BJ)": 101.1, "r²SCAN-D4": 97.1, "LC-ωPBE-D3(BJ)": 110.8, "ωB97M-V in C-PCM": 118.7}}, "net_reaction": {"about": "That bond's reaction with the neutral reagent, between separate molecules in the continuum with no explicit water, each at 1 mol/L but for water, which is pure. Against eight measured equilibria, ωB97M-V's net reactions are 28 kJ/mol (109%) too favourable for the four in which HF replaces a borate's OH, and 6 (47%) off on average for the rest.", "smiles": "O + [SiH2]1[SiH]2[SiH2][SiH]3[SiH2][SiH]1[SiH2][SiH]3[SiH2]2 >> O[Si]12[SiH2][SiH]3[SiH2][SiH]([SiH2][SiH]1[SiH2]3)[SiH2]2 + [H][H]", "free_energy_at_25_C_kJ_per_mol": {"ωB97M-V": -37.0, "PBE0-D3(BJ)": -30.8, "r²SCAN-D4": -42.4, "LC-ωPBE-D3(BJ)": -33.1, "CCSD(T)": -34.0, "ωB97M-V in C-PCM": -44.4}, "energy_without_thermal_terms_by_ωB97M-V_kJ_per_mol": -24.1}, "starts_in_the_search": 9799, "series": ["Si–H on cages cut from silicon, in which what changes is the site", "Si–H on the dimer of a nine-atom cage cut from Si(100) and capped with H with each etchant"], "structures_ang": {"the separate cluster": ["Si 0.179 0.973 -2.211", "Si -1.474 -0.580 -1.582", "Si -2.588 0.202 0.332", "Si -0.836 0.200 1.903", "Si 0.384 2.157 1.434", "Si 1.636 1.467 -0.430", "Si 2.528 -0.532 0.420", "Si 0.584 -1.581 1.232", "Si -0.446 -2.489 -0.679", "H 0.963 0.425 -3.353", "H -0.476 2.228 -2.677", "H -2.379 -0.870 -2.729", "H -3.673 -0.747 0.709", "H -3.185 1.555 0.165", "H -1.294 0.101 3.315", "H 1.299 2.521 2.551", "H -0.507 3.316 1.160", "H 2.668 2.452 -0.860", "H 3.221 -1.360 -0.605", "H 3.495 -0.233 1.513", "H 0.843 -2.577 2.307", "H 0.540 -3.127 -1.593", "H -1.480 -3.500 -0.323"], "the reactants' complex": ["Si -2.382 2.736 1.633", "Si -0.232 1.925 1.120", "Si 0.104 2.081 -1.199", "Si -1.521 0.569 -1.983", "Si -3.534 1.785 -1.903", "Si -4.051 1.644 0.384", "Si -3.843 -0.676 0.684", "Si -1.728 -1.063 -0.271", "H -1.540 -2.460 -0.748", "Si -0.194 -0.408 1.388", "O 3.158 -3.228 1.260", "N 3.718 1.324 1.019", "O 3.846 -1.050 -0.392", "O 1.226 -3.888 -0.587", "O 1.724 -1.584 -1.972", "H -2.434 4.199 1.356", "H -2.650 2.545 3.086", "H 0.793 2.643 1.928", "H 1.488 1.665 -1.553", "H -0.123 3.452 -1.730", "H -1.218 -0.002 -3.323", "H -3.364 3.181 -2.391", "H -4.609 1.137 -2.705", "H -5.396 2.181 0.733", "H -3.900 -1.100 2.109", "H -4.924 -1.382 -0.058", "H 1.172 -0.933 1.137", "H -0.628 -0.850 2.742", "H 2.445 -3.545 0.651", "H 3.808 -3.946 1.280", "H 3.314 2.079 0.461", "H 3.150 1.249 1.865", "H 4.643 1.643 1.315", "H 3.786 -0.197 0.134", "H 3.692 -1.775 0.254", "H 0.315 -3.857 -0.257", "H 1.325 -3.076 -1.147", "H 2.044 -1.701 -2.879", "H 2.523 -1.313 -1.443"], "saddle 1": ["Si 0.810 1.298 4.223", "Si 1.784 -0.418 2.942", "Si 3.001 0.560 1.188", "Si 1.293 1.605 -0.048", "Si 0.800 3.555 1.171", "Si -0.542 2.674 2.882", "Si -1.957 1.366 1.536", "Si -0.472 0.042 0.133", "H -1.414 -0.244 -0.977", "Si 0.048 -1.526 1.802", "O -2.982 -2.161 -2.926", "N -0.642 -3.300 -1.752", "O 0.827 -1.184 -1.248", "O -1.882 0.041 -4.106", "O 0.770 -0.094 -3.601", "H -0.008 0.684 5.309", "H 1.876 2.104 4.886", "H 2.605 -1.309 3.813", "H 4.047 1.507 1.664", "H 3.681 -0.501 0.389", "H 1.711 1.886 -1.450", "H 2.032 4.248 1.643", "H 0.017 4.536 0.364", "H -1.182 3.725 3.728", "H -2.793 2.345 0.767", "H -2.930 0.602 2.380", "H 0.512 -2.853 1.308", "H -1.091 -1.777 2.732", "H -3.585 -1.833 -2.242", "H -2.615 -1.346 -3.355", "H -0.196 -3.941 -2.414", "H -0.856 -3.816 -0.893", "H -1.528 -2.937 -2.166", "H 1.718 -1.411 -0.945", "H 0.022 -2.456 -1.529", "H -1.987 0.027 -5.069", "H -0.899 0.017 -3.950", "H 1.164 0.787 -3.522", "H 0.842 -0.501 -2.670"], "intermediate 1": ["Si 0.081 3.396 2.329", "Si -1.958 3.644 1.195", "Si -1.544 3.990 -1.088", "Si -0.597 1.929 -1.706", "Si 1.594 2.086 -0.857", "Si 1.275 1.591 1.414", "Si -0.038 -0.368 1.331", "Si -1.431 0.045 -0.518", "H -2.691 -0.676 -0.885", "Si -2.907 1.508 0.971", "O 2.854 -3.625 0.536", "N 2.178 -1.977 -1.650", "O -1.062 -3.681 -0.896", "O -0.438 -1.145 -1.592", "O 0.400 -4.598 1.200", "H 0.919 4.628 2.261", "H -0.181 3.140 3.777", "H -2.743 4.762 1.804", "H -0.632 5.124 -1.418", "H -2.834 4.253 -1.793", "H -0.555 1.734 -3.188", "H 2.206 3.431 -1.064", "H 2.508 1.093 -1.492", "H 2.557 1.394 2.155", "H -0.788 -0.551 2.606", "H 0.896 -1.527 1.218", "H -3.305 1.010 2.335", "H -4.234 1.769 0.304", "H 3.160 -3.090 1.285", "H 2.417 -2.565 -0.815", "H 2.297 -2.536 -2.501", "H 2.817 -1.177 -1.694", "H 1.985 -4.003 0.831", "H -0.846 -2.740 -1.147", "H -2.017 -3.685 -0.734", "H -0.707 -1.114 -2.525", "H 1.180 -1.627 -1.599", "H 0.353 -5.565 1.161", "H -0.168 -4.279 0.451"], "saddle 2": ["Si 2.072 -3.307 1.359", "Si 3.414 -1.373 1.488", "Si 2.588 -0.018 3.223", "Si 0.463 0.485 2.325", "Si -0.848 -1.403 2.792", "Si -0.207 -2.807 1.028", "Si -0.224 -1.461 -0.891", "Si 0.700 0.509 -0.016", "H -1.535 0.469 0.552", "Si 3.028 0.092 -0.319", "O -1.731 3.574 -0.472", "N -2.631 0.816 -3.331", "O 0.071 1.605 -3.515", "O 0.410 1.954 -0.817", "O -3.198 1.352 -0.703", "H 2.551 -4.167 0.238", "H 2.249 -4.096 2.613", "H 4.838 -1.787 1.661", "H 3.462 1.183 3.369", "H 2.544 -0.700 4.548", "H -0.107 1.758 2.847", "H -2.313 -1.159 2.856", "H -0.452 -2.009 4.098", "H -0.987 -4.075 0.926", "H -1.551 -1.337 -1.546", "H 0.683 -2.098 -1.899", "H 3.924 1.272 -0.117", "H 3.409 -0.515 -1.628", "H -2.426 2.865 -0.509", "H -1.622 1.076 -3.452", "H -3.209 1.376 -3.965", "H -2.756 -0.176 -3.558", "H -2.922 0.990 -2.328", "H -1.791 3.943 0.422", "H 0.671 0.893 -3.786", "H 0.270 1.757 -2.559", "H -0.395 2.497 -0.601", "H -2.397 0.876 -0.060", "H -4.043 1.147 -0.273"], "the products' complex": ["Si 0.446 -3.778 -2.347", "Si -0.262 -1.828 -3.456", "Si 1.475 -0.248 -3.428", "Si 1.651 0.167 -1.120", "Si 2.890 -1.658 -0.306", "Si 1.215 -3.298 -0.177", "Si -0.433 -2.095 0.986", "Si -0.563 -0.064 -0.232", "H 1.516 1.076 2.246", "Si -1.834 -0.686 -2.133", "O 0.256 3.473 0.745", "N -1.343 1.289 3.236", "O 0.168 3.703 3.463", "O -3.574 2.093 0.061", "O -1.115 1.218 0.590", "H -0.686 -4.745 -2.271", "H 1.533 -4.432 -3.131", "H -0.745 -2.168 -4.825", "H 1.049 0.969 -4.177", "H 2.744 -0.735 -4.037", "H 2.285 1.482 -0.814", "H 4.024 -2.034 -1.196", "H 3.444 -1.396 1.052", "H 1.649 -4.554 0.499", "H 0.022 -1.878 2.391", "H -1.732 -2.824 1.053", "H -2.320 0.503 -2.893", "H -3.025 -1.519 -1.804", "H 2.017 0.614 2.582", "H 1.147 3.296 0.409", "H -0.845 2.165 3.503", "H -1.284 1.196 2.165", "H -0.895 0.485 3.686", "H 0.246 3.712 2.473", "H -2.644 1.769 0.232", "H -2.321 1.338 3.539", "H -3.600 2.277 -0.889", "H -0.321 4.509 3.686", "H -0.239 2.604 0.640"], "saddle 3": ["Si 2.225 -3.310 0.960", "Si 2.600 -1.214 -0.049", "Si 2.493 0.398 1.650", "Si 0.253 0.179 2.311", "Si 0.211 -1.695 3.746", "Si 0.178 -3.396 2.125", "Si -1.634 -2.620 0.828", "Si -0.884 -0.401 0.335", "H 0.113 1.555 0.017", "Si 0.679 -0.879 -1.349", "O -2.687 0.585 -2.794", "N -1.140 2.900 -3.246", "O 1.196 2.946 -1.688", "O -2.309 0.414 -0.056", "O -1.759 3.111 0.195", "H 2.245 -4.363 -0.096", "H 3.330 -3.631 1.910", "H 3.888 -1.240 -0.802", "H 2.880 1.757 1.186", "H 3.417 0.038 2.765", "H -0.308 1.408 2.938", "H -1.030 -1.767 4.570", "H 1.371 -1.776 4.678", "H 0.006 -4.768 2.686", "H -2.844 -2.716 1.704", "H -1.894 -3.504 -0.347", "H 0.827 0.152 -2.409", "H 0.365 -2.164 -2.048", "H -2.343 -0.222 -3.207", "H 0.810 2.359 -0.955", "H -0.944 3.004 -4.247", "H -1.716 3.692 -2.939", "H -0.237 2.901 -2.707", "H -2.609 0.430 -1.822", "H 1.908 2.416 -2.078", "H -1.670 2.008 -3.085", "H -2.268 1.396 0.046", "H -0.884 2.604 0.161", "H -1.836 3.412 1.113"], "intermediate 2": ["Si -0.913 -3.440 -2.688", "Si -0.369 -1.184 -3.061", "Si -1.661 0.165 -1.638", "Si -0.844 -0.495 0.466", "Si -1.955 -2.524 0.896", "Si -0.696 -4.009 -0.417", "Si 1.462 -3.445 0.324", "Si 1.442 -1.098 0.117", "H 2.337 1.951 1.417", "Si 1.765 -0.719 -2.193", "O 0.992 2.093 3.492", "N 1.098 3.164 -0.467", "O -1.534 2.979 3.030", "O -1.501 3.769 0.422", "O 2.529 -0.379 1.134", "H -0.019 -4.311 -3.503", "H -2.312 -3.693 -3.135", "H -0.517 -0.850 -4.506", "H -1.379 1.601 -1.920", "H -3.128 -0.051 -1.774", "H -1.050 0.523 1.531", "H -1.851 -2.918 2.330", "H -3.399 -2.479 0.534", "H -1.042 -5.444 -0.208", "H 1.626 -3.868 1.745", "H 2.545 -4.081 -0.475", "H 2.844 -1.559 -2.785", "H 2.094 0.710 -2.472", "H -0.616 2.645 3.209", "H -2.164 3.253 -0.061", "H 0.115 3.372 -0.162", "H 1.587 4.041 -0.674", "H 1.618 2.644 0.313", "H 1.083 2.585 -1.313", "H 1.485 2.687 4.079", "H -1.562 3.456 1.362", "H 1.548 2.043 2.652", "H -2.107 2.206 3.148", "H 2.451 0.655 1.253"], "saddle 4": ["Si -1.161 -3.115 -2.881", "Si -0.783 -0.805 -3.103", "Si -2.078 0.355 -1.525", "Si -1.121 -0.417 0.479", "Si -2.078 -2.542 0.798", "Si -0.784 -3.835 -0.674", "Si 1.362 -3.169 0.015", "Si 1.185 -0.817 -0.016", "H 2.295 2.174 1.088", "Si 1.365 -0.273 -2.310", "O 0.723 2.514 3.065", "N 0.590 3.434 -0.435", "O -1.385 3.495 1.581", "O 1.365 -0.227 3.650", "O 2.250 -0.082 1.002", "H -0.260 -3.857 -3.808", "H -2.563 -3.431 -3.275", "H -1.023 -0.379 -4.512", "H -1.876 1.821 -1.702", "H -3.538 0.077 -1.621", "H -1.348 0.499 1.629", "H -1.883 -3.030 2.193", "H -3.536 -2.573 0.499", "H -1.023 -5.302 -0.562", "H 1.616 -3.680 1.392", "H 2.449 -3.677 -0.869", "H 2.452 -1.019 -3.005", "H 1.606 1.184 -2.521", "H -0.713 3.131 2.209", "H 1.751 -0.298 2.747", "H -0.252 3.497 0.184", "H 0.931 4.373 -0.663", "H 1.336 2.903 0.097", "H 0.356 2.940 -1.303", "H 1.117 3.171 3.659", "H 1.050 0.699 3.660", "H 1.383 2.411 2.321", "H -2.047 2.793 1.490", "H 2.269 1.056 1.025"]}, "run_times": ["search by a learned potential (OrbMol-v2) plus a model of solvation (39 atoms): 1,027 s on 32 vCPUs (Intel Xeon).", "convergence of saddles, with the descents to their ends, by B3LYP-D4 in C-PCM water, in PySCF, 5 runs (39 atoms): 1,994 to 3,315 s each on 16 vCPUs (AMD EPYC, Intel Xeon).", "relaxation of the lowest candidates by B3LYP-D4 in C-PCM water, in PySCF, 7 runs (23 to 39 atoms): 46 to 1,847 s each on 16 vCPUs (AMD EPYC, Intel Xeon).", "vibrations by B3LYP-D4 in C-PCM water, in PySCF, 18 runs (23 to 39 atoms): 396 to 2,067 s each on 32 vCPUs (AMD EPYC, Intel Xeon).", "search by a learned potential (OrbMol-v2) plus a model of solvation, 3 runs (16 to 24 atoms): 33 to 433 s each on 16 vCPUs (AMD EPYC).", "relaxation of the lowest candidates by B3LYP-D4 in C-PCM water, in PySCF, 3 runs (2 to 16 atoms): 12 to 155 s each on 4 vCPUs (AMD EPYC).", "vibrations by B3LYP-D4 in C-PCM water, in PySCF, 3 runs (2 to 16 atoms): 4 to 267 s each on 4 vCPUs (AMD EPYC).", "search by a learned potential (OrbMol-v2) plus a model of solvation, 2 runs (2 to 3 atoms): 10 to 13 s each on 4 vCPUs (AMD EPYC).", "def2-TZVPD single points in PySCF, in four functionals in SMD water, and in ωB97M-V also in C-PCM and a vacuum, 8 runs (39 atoms): 1,408 to 2,055 s each on 8 vCPUs (AMD EPYC, Intel Xeon).", "def2-TZVPD single points in PySCF, in four functionals in SMD water, and in ωB97M-V also in C-PCM and a vacuum, 5 runs (2 to 24 atoms): 5 to 795 s each on 4 vCPUs (AMD EPYC)."]}